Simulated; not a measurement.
{"formula": "Pd4Ag4Au5", "space_group": "I4/m", "property": "Mössbauer parameters", "of": {"nucleus": "197Au"}, "method": {"name": "r²SCAN", "program": "dft", "known_error": "Those of linear gold(I) were 11 to 38% too small, and those of square-planar gold(III) up to 1.9 mm/s off, most of all where the measured one is near zero."}, "notes": ["Spin–orbit coupling is left out, which can move the gradients at and beside Au. In our tests it moved some heavy elements' by next to nothing, and Bi's in Bi₂Se₃ by over half.", "Where the asymmetry is near 1, the signs and Vzz's axis say little."], "structure": {"cell": {"a": 10.307, "c": 4.055}, "sites": [["Pd", "8h", 0.0739, 0.387, 0], ["Ag", "8h", 0.1548, 0.7671, 0], ["Au", "2a", 0, 0, 0], ["Au", "8h", 0.3019, 0.5362, 0]], "relaxed_in": "r²SCAN", "starting_structure": "a calculated one from the Alexandria database"}, "values": {"sites": {"Au1": {"isomer_shift_mm_per_s": null, "quadrupole_splitting_mm_per_s": -0.4, "Vzz_1e21_V_per_m2": -3.8, "asymmetry": 0, "Vzz_axis": "along c"}, "Au2": {"isomer_shift_mm_per_s": null, "quadrupole_splitting_mm_per_s": -0.52, "Vzz_1e21_V_per_m2": -4.33, "asymmetry": 0.89, "Vzz_axis": "at right angles to c"}}}, "ground_state": {"method": "r²SCAN", "program": "dft", "energy_above_hull_meV_per_atom": 23, "magnetic_order": "none"}, "notes_on_the_results": {"notes": ["The parameters are for atoms at rest. Velocities are for the γ ray of 77.3 keV. The splitting has the sign of eQVzz, for the ground level's tabulated quadrupole moment Q of +547 mb (Stone, IAEA, INDC(NDS)-0833, 2021). A site's number counts its element's sites in the structure's order.", "At Au1 the isomer shift comes out as −0.14 mm/s.", "At Au2 the isomer shift comes out as +0.55 mm/s.", "By Löwdin's projections in the DFT code, Au1's d orbitals hold 9.78 electrons, and dxy + dx²−y² − (dxz + dyz)/2 − dz² is +0.01, with z along the axis of Vzz; Au2's d orbitals hold 9.78 electrons, and dxy + dx²−y² − (dxz + dyz)/2 − dz² is +0.01, with z along the axis of Vzz. These counts move charge from anions to cations, so they compare only between sites with like neighbours, and to about 0.03 electron. A positive imbalance makes Vzz more positive, but uneven p orbitals, which aren't counted, often outweigh it.", "The isomer shift is against a source in Pt, from the density at the nucleus by a straight line that is fitted to the measured shifts of 12 sites. It misses those by nearly a fifth of their range, so the shift isn't given as a value."]}, "run_times": {"this_property": ["r²SCAN single point with electric field gradients (13 atoms, 1,029 k-points): 40 s on 4 vCPUs (AMD EPYC).", "r²SCAN single point with electric field gradients on a coarser k-mesh as a check (13 atoms, 648 k-points): 69 s on 4 vCPUs (Intel Xeon).", "r²SCAN single point (13 atoms, 648 k-points): 17 s on 16 vCPUs (AMD EPYC).", "Together these used 12 vCPU-minutes."]}}